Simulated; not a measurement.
{"formula": "CaAgTeF", "space_group": "P4/nmm", "property": "effective masses", "method": {"name": "r²SCAN without spin–orbit coupling or phonons, as the bare bands' conductivity masses, averaged over each edge's carriers at 300 K", "program": "The DFT code and BoltzTraP2 26.3.1", "known_error": "In our tests against HSE06 with spin–orbit coupling, r²SCAN's mean masses were 8% off for the electrons of 12 semiconductors and 13% off for the holes of nine, which were mostly too light."}, "notes": ["A carrier's mass is the harmonic mean over directions.", "The distance to the next band is the least at one k-point, among the states within 0.1 eV of the edge.", "Spin–orbit coupling on its heavy atoms can change the masses markedly.", "Spin–orbit coupling splits a degenerate valence top, and can make the holes' density-of-states mass lighter.", "Values are capped at 50 mₑ. A heavier mass is only rough, and the interpolation's noise can make it far too light.", "The remaining notes are on the crystal's structure and ground state.", "r²SCAN puts Cu's and Ag's filled d levels too high, so such a compound's gap is typically 0.6 to 1.1 eV too narrow, and can close.", "With spin–orbit coupling a gap in r²SCAN is usually too narrow, so it needn't be nearer the real one than the gap without."], "structure": {"origin_choice": 2, "cell": {"a": 4.147, "c": 9.682}, "sites": [["Ag", "2a", 0.75, 0.25, 0], ["Ca", "2c", 0.25, 0.25, 0.375], ["Te", "2c", 0.25, 0.25, 0.79], ["F", "2b", 0.75, 0.25, 0.5]], "relaxed_in": "r²SCAN", "starting_structure": "a calculated one from the Alexandria database"}, "values": {"electron_mass_mₑ": 0.29, "electron_masses_by_direction_mₑ": {"in the ab plane": 0.27, "along c": 0.33}, "electron_density_of_states_mass_mₑ": 0.28, "effective_density_of_conduction_states_at_300_K_per_cm3": 3.7e+18, "conduction_bottom_at": "Γ", "distance_to_the_next_conduction_band_eV": 1.33, "hole_mass_mₑ": 0.65, "hole_masses_by_direction_mₑ": {"in the ab plane": 0.43, "along c": "over 50"}, "hole_density_of_states_mass_mₑ": 7.9, "effective_density_of_valence_states_at_300_K_per_cm3": 5.6e+20, "valence_top_at": "Γ", "distance_to_the_next_valence_band_eV": 0.0}, "ground_state": {"method": "r²SCAN", "program": "dft", "energy_above_hull_meV_per_atom": 38, "magnetic_order": "none"}, "notes_on_the_results": {"notes": ["Holes, whose edge lies at Γ: 0.43 mₑ in the ab plane and 190 along c, with a harmonic mean of 0.65. Their density-of-states mass, with all bands and valleys, is 7.90 mₑ. Two bands meet at the edge, to within 5 meV."]}, "run_times": {"this_property": ["r²SCAN single point with band energies, 3 runs (8 atoms, 64 k-points): from 7 s (bands at 1 k-point) to 16 s (bands at 124 k-points) on 4 vCPUs (AMD EPYC), summing to 32 s.", "r²SCAN single point with band energies, 4 runs (8 atoms, 64 k-points): from 7 s to 16 s (both of those: bands at 320 k-points) on 16 vCPUs (AMD EPYC), summing to 40 s.", "BoltzTraP2, band interpolation and Boltzmann transport (8 atoms, 3 bands, 636 irreducible k-points): 15 s on 4 vCPUs (AMD EPYC).", "Together these used 14 vCPU-minutes."]}}